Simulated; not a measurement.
{"formula": "Ca3Mn2O7", "space_group": "Cmc2_1", "property": "dielectric response", "method": {"name": "r²SCAN+U (U = 1.7 eV on Mn) finite displacements for the vibrations and the Born charges, by forces and Berry phases, and PBEsol+U (U = 3.9 eV on Mn) perturbation theory for the electronic permittivity, at 0 K, in its magnetic order", "program": "dft", "known_error": "In our tests on magnetic insulators, nearly all with a U, PBEsol's electronic permittivity on its own structures was typically 17% above the measured one (17 crystals, whose mean errors ran from 5 to 40%), and in CrN, where it stood in as it does here, both permittivities were about 35% above those of one measured film."}, "notes": ["The indices and the reflectance, at normal incidence, hold well below the gap and above the vibrations, and the polarisability is by Clausius and Mossotti's relation. A single permittivity is a mean over directions, and the single index and the reflectance follow from the mean electronic permittivity. The principal indices are listed lowest first, and the birefringence is their spread.", "Tensors have x along a and y in the plane of a and b, and a Born tensor is that of the atom at its site's listed position, with a row for each direction of the field. An element's sites are numbered in the structure's order.", "The listed frequencies are harmonic, at Γ and transverse, with each degenerate set given once. Stability away from Γ wasn't calculated.", "The static permittivity is for a cell that keeps its shape, so it leaves out any part from a piezoelectric strain.", "The remaining notes are on the crystal's structure and ground state.", "In our tests on oxides, the gap in r²SCAN with a U missed measured ones by 0.5 eV on average, and was about as often too wide as too narrow.", "r²SCAN+U can choose the wrong magnetic order, or give one to a crystal that really has none."], "caution": "Some of these results are doubtful; see the notes after them.", "structure": {"cell": {"a": 19.328, "b": 5.244, "c": 5.243}, "sites": [["Ca", "4a", 0, 0.253, 0], ["Ca", "8b", 0.1866, 0.2562, 0.9436], ["Mn", "8b", 0.098, 0.2492, 0.4688], ["O", "4a", 0, 0.1929, 0.46], ["O", "8b", 0.0866, 0.4618, 0.7574], ["O", "8b", 0.108, 0.0373, 0.1822], ["O", "8b", 0.1955, 0.2913, 0.4743]], "relaxed_in": "r²SCAN+U (U = 1.7 eV on Mn)", "starting_structure": "a measured one from the Crystallography Open Database"}, "values": {"static_permittivity": 25.1, "electronic_permittivity": 7.13, "ionic_permittivity": 18.0, "refractive_index": 2.67, "principal_refractive_indices": [2.513, 2.744, 2.749], "birefringence": 0.235, "reflectance_below_the_gap": 0.207, "electronic_polarisability_Å3_per_formula_unit": 21.3, "static_permittivity_tensor": [[18.1, 0, 0], [0, 27.8, 0], [0, 0, 29.4]], "electronic_permittivity_tensor": [[6.32, 0, 0], [0, 7.53, 0], [0, 0, 7.56]], "born_charges_e": [{"site": "Ca1", "mean": 2.33, "tensor": [[2.01, 0, 0], [0, 2.52, -0.18], [0, -0.23, 2.47]]}, {"site": "Ca2", "mean": 2.56, "tensor": [[3.04, -0.1, 0.06], [0.07, 2.34, -0.11], [-0.01, -0.13, 2.32]]}, {"site": "Mn", "mean": 5.67, "tensor": [[4.6, 0.43, 0.08], [-0.71, 6.22, 0.75], [0.02, -0.71, 6.19]]}, {"site": "O1", "mean": -2.57, "tensor": [[-4.35, 0, 0], [0, -1.74, -0.09], [0, 0.13, -1.63]]}, {"site": "O2", "mean": -2.77, "tensor": [[-1.24, 0.07, -0.04], [0.03, -3.52, -1.84], [0.05, -1.88, -3.56]]}, {"site": "O3", "mean": -2.87, "tensor": [[-1.31, -0.05, 0.08], [0.01, -3.66, -1.91], [0.07, -1.95, -3.64]]}, {"site": "O4", "mean": -2.47, "tensor": [[-3.91, -0.04, 0.02], [-0.21, -1.77, -0.03], [-0.01, 0.06, -1.72]]}], "infrared_active_frequencies_cm-1": [123, 130, 134, 153, 164, 167, 168, 179, 189, 212, 222, 224, 224, 234, 234, 240, 247, 257, 276, 285, 291, 302, 305, 308, 309, 311, 326, 341, 349, 352, 356, 365, 396, 406, 427, 438, 448, 457, 463, 465, 493, 494, 517, 539, 548, 559, 575, 632, 633, 634, 696, 781], "permittivity_that_each_adds": [0.26, 0.02, 0.05, 0.34, 0.03, 0.06, 0.94, 1.11, 0.06, 0.86, 0.19, 0.12, 0.5, 0.02, 0.08, 0.2, 0.02, 0.0, 0.83, 0.01, 0.45, 0.57, 0.02, 0.28, 0.05, 0.04, 1.73, 1.13, 0.93, 0.27, 1.63, 0.48, 0.43, 0.62, 1.21, 0.01, 0.01, 0.03, 0.14, 0.01, 0.03, 0.07, 0.63, 0.01, 0.0, 0.79, 0.67, 0.0, 0.0, 0.01, 0.03, 0.0], "other_optical_frequencies_cm-1": [131, 163, 179, 204, 234, 249, 293, 307, 339, 381, 396, 447, 480, 504, 559, 563, 789], "highest_polar_longitudinal_frequency_cm-1": 782}, "ground_state": {"method": "r²SCAN+U", "program": "dft", "energy_above_hull_meV_per_atom": 5, "magnetic_order": "antiferromagnetic"}, "notes_on_the_results": {"notes": ["Perturbation theory here doesn't take r²SCAN with spin, so the electronic permittivity is PBEsol+U's, on the same structure. HSE06 gave no electronic permittivity. The response to a field didn't converge with the k-points of our usual mesh, and no finer one was run. So PBEsol stood in for HSE06, with a U of 3.9 eV on Mn. In our tests PBEsol+U's value was 8 to 34% above HSE06's in seven magnets, and 81% in one with a narrow gap, so it doesn't compare well with another crystal's in HSE06.", "Of the 18.0 that the ions add to the mean permittivity, 1.73 comes from the vibration at 326 cm⁻¹ (kinetic energy 71% O and 25% Mn) and 1.63 from that at 356 cm⁻¹ (55% O, 30% Mn and 15% Ca). The lowest vibration that adds 0.1 or more is at 123 cm⁻¹ (68% Ca and 31% O), and adds 0.26. The polar vibrations' mean frequency, weighted by what each adds and taken over inverse squares, is 268 cm⁻¹.", "The lowest optical vibration's kinetic energy is 68% Ca and 31% O, and the highest one's 100% O.", "For comparison, the crystal was relaxed again and calculated wholly in PBEsol, with a U of 3.9 eV on Mn. Its volume there is 0.6% smaller. That gives a mean electronic permittivity of 7.13 and a static one of 23.8, with the lowest vibration at 126 cm⁻¹. That relaxation, and any run in PBEsol with phonons or Berry phases, count in this record's times, but not in its values."]}, "run_times": {"this_property": ["r²SCAN+U finite-difference Γ-point phonons with their ground state (24 atoms, 75 k-points, spin-polarised): 38 min on 16 vCPUs (AMD EPYC).", "r²SCAN+U single point with Berry-phase polarisation, 39 runs (24 atoms, 6×6×6 k-mesh, spin-polarised): 3.0 to 6.2 min each on 16 vCPUs (AMD EPYC), summing to 2.7 h.", "HSE06 single point (24 atoms, 24 k-points, spin-polarised): 53 s on 16 vCPUs (AMD EPYC).", "HSE06 DFPT permittivity and Born charges with their ground state (24 atoms, 24 k-points, spin-polarised): 34 min on 32 vCPUs (AMD EPYC).", "PBEsol+U single point (24 atoms, 36 k-points, spin-polarised): 20 s on 4 vCPUs (AMD EPYC).", "PBEsol+U single point, 2 runs (24 atoms, spin-polarised): 27 s (144 k-points) and 38 s (189 k-points) on 16 vCPUs (AMD EPYC).", "PBEsol+U single point with band energies, 5 runs (24 atoms, spin-polarised): from 36 s (144 k-points, bands at 30 k-points) to 63 s (144 k-points, bands at 92 k-points) on 16 vCPUs (AMD EPYC), summing to 4.5 min.", "PBEsol+U DFPT permittivity and Born charges with their ground state (24 atoms, 24 k-points, spin-polarised): 2.1 min on 16 vCPUs (AMD EPYC).", "PBEsol+U DFPT permittivity and Born charges with their ground state (24 atoms, 120 k-points, 800-point k-mesh for the field's response in a reduced basis, spin-polarised): 13 min on 32 vCPUs (AMD EPYC).", "PBEsol+U relaxation (24 atoms, 36 k-points, spin-polarised, 5 steps): 19 s on 16 vCPUs (AMD EPYC).", "PBEsol+U DFPT Γ-point phonons, permittivity and Born charges with their ground state (24 atoms, 120 k-points, 640-point k-mesh for the field's response in a reduced basis, spin-polarised): 51 min on 32 vCPUs (AMD EPYC).", "Together these used 108 vCPU-hours."]}}